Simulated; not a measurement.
{"formula": "Cu2ZnSiTe3S", "space_group": "Cm", "property": "point defect", "of": {"defect": "Al on Zn's site"}, "method": {"name": "r²SCAN supercell at one k-point, searched from several starting structures in PBEsol, corrected for its size, and set against HSE06's band edges", "program": "VASP 6.6.1, with our DFT code for the band edges and the permittivity, and pydefect 0.10.1 for the correction", "known_error": "Twenty donors' levels were 0.15 eV from measured ones on average, but the seven deeper than 0.1 eV were 0.4 off and the worst 1.4; formation energies were 0.5 eV off for Schottky and Frenkel pairs, nearly all in halides, and a like calculation of neutral oxygen vacancies was 0.8 eV off."}, "notes": ["Charges from +1 to −1 were calculated, in a supercell of 48 atoms whose images lie 10.8 Å apart. There, at one mean-value k-point, away from Γ, VASP relaxed eleven defect structures with PBEsol, and then, with r²SCAN, the best at each charge that the defect held. A relaxation stops, often at its first step in the second functional, once it is predicted to gain under 4 meV more in the first or 8 meV in the second, and that gain is counted. One that runs out of steps may have up to 50 meV left. The size correction (after Kumagai and Oba) uses a static permittivity of 11.8 to 12.3 by axis.", "Only the nearest neighbours are listed, so longer bonds may be left out.", "The remaining notes are on the crystal's structure and ground state.", "r²SCAN puts Cu's and Ag's filled d levels too high, so such a compound's gap is typically 0.6 to 1.1 eV too narrow, and can close."], "caution": "Some of these results are doubtful; see the notes after them.", "values": {"host_band_gap_eV": 1.11, "stable_charges": [1, 0], "transition_levels": [{"charges": "+1/0", "above_valence_band_eV": 1.08, "below_conduction_band_eV": 0.02, "kind": "shallow donor"}], "formation_energy_with_fermi_level_at_valence_band_top_eV": {"+1": 0.56, "0": 1.64, "-1": 3.07}, "formation_energy_with_fermi_level_in_mid_gap_eV": 1.11, "growth_for_these_energies": {"favours_the_defect": "most", "chemical_potentials_from_elements_at_0_K_eV": {"Al": -1.73, "Zn": -0.95}, "in_equilibrium_with": ["the phases into which the crystal would decompose, in its place", "solid Cu₄Si from our own calculations", "solid SiS₂ from the Materials Project", "solid ZnTe from the Materials Project", "solid Cu₃SiTe₄ from Alexandria", "solid Cu₂ZnSiS₄ from the Materials Project", "solid CuAlS₂ from the Materials Project"]}}, "structure": {"cell": {"a": 8.15, "b": 8.236, "c": 7.008, "beta": 124.71}, "sites": [["Cu", "4b", 0, 0.2234, 0], ["Zn", "2a", 0.4683, 0, 0.4627], ["Si", "2a", 0.0046, 0, 0.4626], ["Te", "2a", 0.6222, 0, 0.2084], ["Te", "4b", 0.12, 0.2422, 0.7334], ["S", "2a", 0.1074, 0, 0.2331]], "relaxed_in": "r²SCAN", "starting_structure": "a calculated one from the Open Quantum Materials Database"}, "ground_state": {"method": "r²SCAN", "program": "our DFT code", "energy_above_hull_meV_per_atom": 48, "magnetic_order": "none"}, "notes_on_the_results": {"notes": ["Aligned by the mean electrostatic potential, HSE06's valence-band top lies 0.45 eV below r²SCAN's, and its conduction-band bottom 0.09 eV above r²SCAN's, whose gap is 0.56 eV with the supercell's settings. These values leave out spin–orbit coupling, which narrows the ground state's gap by 0.06 eV. Unless it is said below, a deep level stays put while those edges move, so its depth changes by that edge's shift.", "The level (+1/0) is shallow: no deeper state of its electron was found by a search that began in PBEsol, and a hydrogen-like model with a calculated band mass of 0.26 free-electron masses binds it by roughly 0.024 eV. No negative state was found to be stable in the gap (though the crossing (+1/−1) lies only 0.15 eV inside the conduction band).", "At a charge of +1, it has 1 S at 2.38 Å and 3 Te at 2.66 to 2.69 Å, where Zn had 1 S at 2.42 Å and 3 Te at 2.64 to 2.70 Å.", "At a charge of −1 it or the atoms near it can rearrange, but the best such structure that was found misses being stable by 0.32 eV where it comes nearest: it has 1 S at 2.17 Å and 3 Te at 2.60 to 2.65 Å, where Zn had 1 S at 2.42 Å and 3 Te at 2.64 to 2.70 Å.", "These energies put the crystal 48 meV per atom above its competing phases of other formulas, so it is taken as level with them, which narrows the chemical potentials' range or fixes them."]}, "run_times": {"this_property": ["Our DFT code, r²SCAN single point (8 atoms, 60 k-points): 8 s on 4 vCPUs (Intel Xeon 6975P-C).", "Our DFT code, HSE06 single point with band energies (8 atoms, 75 k-points, bands at 3 k-points): 1.8 min on 16 vCPUs (AMD EPYC).", "Our DFT code, r²SCAN single point with band energies (8 atoms, 100 k-points, bands at 4 k-points): 17 s on 4 vCPUs (Intel Xeon Platinum 8488C).", "Our DFT code, r²SCAN DFPT Γ-point phonons, permittivity and Born charges with their ground state (8 atoms, 200 k-points, further k-points of its own for the field's response): 2.2 min on 16 vCPUs (AMD EPYC).", "pydefect, finite-size charge corrections, 10 runs: 2 to 3 s each on 4 vCPUs, summing to 21 s.", "Its runs, timed or not, include those on the perfect crystal, and any on an element, but not those behind its hull of competing phases."]}}